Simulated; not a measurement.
{"title": "Later ligand exchange, on amorphous SiO₂ with 4.1 OH per nm²: first Al(OiPr)₃ monomer binds at O–H and loses OiPr as iPrOH; and in this step the grafted group loses OiPr as iPrOH to another O–H", "sort": "later ligand exchange", "process": "Steps of this sort occur in a precursor's half-cycle of atomic layer deposition. These molecules and this surface are one of many combinations that were calculated for comparison, and need not be a working process.", "equation": "O–H* + O–Al(OiPr)₂* → (O)₂Al(OiPr)* + iPrOH", "notation": "A star marks what is bound to the surface. The atoms before a grafted atom count the surface's hydrogens that its ligands have taken, and it may be bonded to more. OiPr is isopropoxo.", "surface": "amorphous SiO₂ with 4.1 OH per nm², carrying the product of O–H* + Al(OiPr)₃ → O–Al(OiPr)₂* + iPrOH. Its Al atom is bonded to one O and one OH of the face's own", "molecules": ["Al(OiPr)₃, triisopropoxoaluminium", "iPrOH, isopropanol"], "series": [{"series": "on several surfaces: first Al(OiPr)₃ monomer binds at X–H and loses OiPr as iPrOH; and in this step the grafted group loses OiPr as iPrOH to another X–H", "what_changes": "the surface", "here": "amorphous SiO₂ with 4.1 OH per nm²"}, {"series": "on amorphous SiO₂ with 4.1 OH per nm²: first M(OiPr)₃ binds at O–H and loses OiPr as iPrOH; and in this step the grafted group loses OiPr as iPrOH to another O–H", "what_changes": "the central atom M", "here": "Al"}, {"series": "on amorphous SiO₂ with 4.1 OH per nm²: first AlL₃ binds at O–H and loses L as HL; and in this step the grafted group loses L as HL to another O–H", "what_changes": "the ligand L", "here": "OiPr"}], "method": {"slab": "The slab was cut from a glass that the learned potential PET-MAD-S 1.6 quenched from the melt, and that r²SCAN+rVV10 relaxed to zero stress. Its lower part is held, and the cut bonds there are capped with H or OH. That potential chose which silanols to condense, and annealed the top, and r²SCAN+rVV10 then chose among several forms. This is one patch of 1.5 nm² of one glass, whose sites differ from each other and from other patches'. It has strained small rings, and hollows about 5 Å deep. The first exchange was kept to silanols with another Si's within 3.2 Å, so that a second is in reach. For this record DFT relaxed all but the 34 held atoms of the slab's 123 (AlSi₂₉C₆H₂₅O₆₂), in a periodic cell of 12.05 by 12.04 Å at 91° (1.45 nm²) that is 27.5 Å high. Any DFT that went into making the slab beforehand, as for its lattice constants, was done in our DFT code, another plane-wave PAW code.", "dft": "Plane-wave PAW DFT in VASP 6.6.1, with a cutoff of 500 eV, the Γ point alone, Gaussian smearing of 0.01 eV and a dipole correction. Each gas is one molecule in a box, at the same cutoff. The PAW datasets are VASP's Al, C_GW_new, H_GW, O_GW_new and Si, whose projectors are applied in real space on slabs. Structures were converged on r²SCAN+rVV10's own forces, to 0.03 eV/Å unless a doubt says otherwise, by our optimiser, in which a learned potential only chooses the next point. Each energy is then a single point from a fresh start, with its total moment held at a whole number. Where a closed shell on a slab had orbitals that polarise easily, or a narrow gap, a start with opposed moments was tried too, and a triplet if that won, if the gap was narrow or, in r²SCAN+rVV10, if one atom had filled and empty levels close together. A molecule with a small gap was tried at other total moments. Other methods began from r²SCAN+rVV10's moments, and on a slab kept an open shell's total. The lowest state is given, and that search can miss a lower one. The values in HSE06-D3(BJ), rev-vdW-DF2 and RPBE are such single points on r²SCAN+rVV10's structures, and not those methods' own minima or saddles. RPBE has no dispersion term, so can put a state that dispersion binds, as it does a large adsorbed molecule, far too high. Short launches in RPBE start each run, seed its spins, and print the charges of r²SCAN+rVV10's orbitals, which they then hold still. Their energies and forces, of which VASP can warn, aren't used.", "search": "Paths were searched with the potential PET-MAD (PET-MAD-S 1.6, learned from r²SCAN without spin), with D3(BJ) added. From 12 choices of reacting atoms it relaxed 217 poses with the bonds half made, tried to climb from 32 of them to saddles, and drove the bonds from 20 other starts, and found 46 paths, repeats included. The choices were of these sorts: at an OH bonded to one Al and one Si, with that group's own hydrogen; at an OH bonded to one Si, with that group's own hydrogen; at an OH bonded to one Al and one Si, with the proton of a neighbour, an OH bonded to one Si. A second learned potential made 192 further searches for saddles. 4 of the lowest paths were then tried in DFT. The record gives one that runs downhill from the gas if there is one, and otherwise the lowest, preferring those without side reactions. Each saddle has a negative curvature in DFT, and was followed down on both sides. A lower path, or another reaction altogether, may exist.", "clusters": "A value “on a cluster” is the slab's in HSE06-D3(BJ), plus the named method's less HSE06-D3(BJ)'s on C3H17AlO5Si2, which is cut from each structure around the reacting atoms, with H on its 8 cut bonds. A gas is its own cluster. Those runs are PySCF's, all-electron and scalar-relativistic (X2C), with density fitting and no counterpoise correction. The functionals are in x2c-TZVPPall with added diffuse functions, and the VV10 and rVV10 terms are evaluated on densities that were converged without them. CCSD(T) is on restricted Hartree–Fock orbitals in x2c-TZVPPall, with a frozen core, and without the empty natural orbitals that MP2 and HSE06 hardly fill. MP2 adds those orbitals and the step to x2c-QZVPPall with diffuse functions, without extrapolating. Whatever the cluster leaves out, such as most of a molecule's binding by dispersion, stays the hybrid's. As a test of the cut, the change from r²SCAN+rVV10 to HSE06-D3(BJ) in the reaction energy differs by 0.01 eV between cluster and slab, or 1% of that value. In six other cases, ωB97M-V's values on a cluster lay a mean 0.07 eV (6%) from its values on the whole slab in our DFT code, mostly binding more, and 0.19 eV (25%) for one adsorption.", "zero_point_terms": "They are harmonic, from the vibrations of 20 atoms at and around the reacting bonds, with all the others held. Each is for r²SCAN+rVV10's own states, and needn't suit a method whose value is between others. DFT's are from central differences of 0.03 Å, which soften the turning of an X–H, so that a free H₂'s or HF's reads up to about 200i cm⁻¹. "}, "known_errors": ["This sort of step missed our check against measurements. Against 4 measured apparent activation energies, of silanes with silica's OH and of water with Al–CH₃, with zero-point terms added, r²SCAN+rVV10 was off by 0.27 eV on average (31% of their mean size), and too low in 2. On the same structures the error was 0.26 eV (30%) in HSE06-D3(BJ), 0.28 eV (33%) in rev-vdW-DF2, 0.48 eV (56%) in RPBE. Of 5 differences over 0.3 eV between those cases, r²SCAN+rVV10 had the right sign in 3, and was off by 0.45 eV (55%) on average. One reference was measured in supercritical CO₂, and one is our slope through two measured rates. No barrier of a metal precursor, or on a nitride, was checked. As a rough test of energies, one molecule's ligand exchanges in r²SCAN+rVV10 released this share of a whole cycle's measured heat, which includes the film's condensation: 72% for Al₂O₃. These checks, and any counts of repeated searches, are from calculations in our DFT code, another code. On our DFT code's structures for 81 cases, VASP's barriers and energies differed from that code's by a mean 0.016 eV in r²SCAN+rVV10 (1.4% of their mean size), by 0.009 eV or less in HSE06-D3(BJ) and RPBE (under 1%), and by 0.031 eV in rev-vdW-DF2 (3%). In the 38 quickest of 64 cases that were repeated whole, r²SCAN+rVV10's values differed by a median 0.013 eV (1%). But three of those searches ended with another path or site, and had values up to fourfold, or 1.5 eV, apart.", "In 97 random steps of this kind, searched with one potential, a second search with twice the tries found a path more than 0.1 eV lower, or one with no barrier, in 16, where barriers averaged 0.9 eV. Three slower ones hadn't ended, and neither search can find a mechanism that wasn't among its routes.", "In our DFT code, a finer k-mesh moved barriers and reaction energies by under 0.01 eV on average (under 1%), and by 0.17 eV at most.", "Energies are electronic ones, extrapolated to no smearing, with no zero-point, thermal or entropy terms and no spin–orbit coupling. They hold for this slab and coverage, and the slab's size wasn't varied for this case."], "reacting_bonds": {"site_and_mechanism": "at an OH bonded to one Al and one Si, with the proton of a neighbour, an OH bonded to one Si", "bonds_to_form": ["H99–O105"], "bonds_to_break": ["O98–H99"], "pairs_that_the_search_drew_together": ["H97–O98"], "bonds_free_to_break_or_stay": ["Al101–O105", "O96–H97"]}, "outcome": "One saddle was found on the path. The path's largest rise is from the path's end to the products apart.", "values": [{"quantity": "barrier", "definition": "The energy of the saddle less that of the surface before the step.", "eV": {"r²SCAN+rVV10": 0.08, "CCSD(T) on a cluster": 0.19, "HSE06-D3(BJ)": 0.11, "rev-vdW-DF2": 0.06, "RPBE": 0.09, "ωB97M-V on a cluster": 0.19}, "agreement": "The slab's 3 methods with dispersion span 0.05 eV.", "zero_point_term_to_add_eV": {"r²SCAN+rVV10": -0.15}}, {"quantity": "reverse barrier", "definition": "The energy of the saddle less that of the path's end.", "eV": {"r²SCAN+rVV10": 0.27, "CCSD(T) on a cluster": 0.4, "HSE06-D3(BJ)": 0.3, "rev-vdW-DF2": 0.22, "RPBE": 0.28, "ωB97M-V on a cluster": 0.4}, "agreement": "The slab's 3 methods with dispersion span 0.08 eV, or 30% of r²SCAN+rVV10's value.", "zero_point_term_to_add_eV": {"r²SCAN+rVV10": -0.19}}, {"quantity": "largest rise", "definition": "Each method's own largest rise from one state to a later one, between the reactants and the products, among the states that it calculated. In r²SCAN+rVV10 it's from the path's end to the products apart.", "eV": {"r²SCAN+rVV10": 1.99, "CCSD(T) on a cluster": 1.89, "HSE06-D3(BJ)": 1.91, "rev-vdW-DF2": 1.83, "RPBE": 1.29, "ωB97M-V on a cluster": 1.88}, "agreement": "The slab's 3 methods with dispersion span 0.16 eV, or 8% of r²SCAN+rVV10's value.", "zero_point_term_to_add_eV": {"r²SCAN+rVV10": -0.08}}, {"quantity": "reaction energy", "definition": "The energy of the products apart less that of the surface before the step. It's negative where the step releases energy. The surface after was relaxed from this path's end, and may not be in its lowest form.", "eV": {"r²SCAN+rVV10": 1.79, "CCSD(T) on a cluster": 1.68, "HSE06-D3(BJ)": 1.72, "rev-vdW-DF2": 1.66, "RPBE": 1.1, "ωB97M-V on a cluster": 1.67}, "agreement": "The slab's 3 methods with dispersion agree on the sign, and span 0.13 eV, or 7% of r²SCAN+rVV10's value. RPBE, without dispersion, has the same sign as r²SCAN+rVV10.", "zero_point_term_to_add_eV": {"r²SCAN+rVV10": -0.05}}, {"quantity": "reaction energy to the lowest product found", "definition": "The same equation's energy, to the lowest product of a separate search over sites and conformers, which a learned potential proposed and DFT relaxed. No path to that product was calculated. This case's series take this value. Its route or site, before it relaxed: at an OH bonded to one Al and one Si, with the proton of a neighbour, an OH bonded to one Si. In it O94 is bonded to H97 and Si72; O96 is bonded to Si72 and Al101; H97 is bonded to O94; Al101 is bonded to O105, O100, O96 and O92.", "eV": {"r²SCAN+rVV10": 1.46, "HSE06-D3(BJ)": 1.46, "rev-vdW-DF2": 1.38, "RPBE": 0.91}, "agreement": "The slab's 3 methods with dispersion agree on the sign, and span 0.08 eV, or 5% of r²SCAN+rVV10's value. RPBE, without dispersion, has the same sign as r²SCAN+rVV10."}, {"quantity": "reaction energy before anything leaves", "definition": "The energy of the path's end less that of the surface before the step.", "eV": {"r²SCAN+rVV10": -0.19, "CCSD(T) on a cluster": -0.21, "HSE06-D3(BJ)": -0.19, "rev-vdW-DF2": -0.17, "RPBE": -0.19, "ωB97M-V on a cluster": -0.21}, "agreement": "The slab's 3 methods with dispersion agree on the sign, and span 0.02 eV, or 11% of r²SCAN+rVV10's value. RPBE, without dispersion, has the same sign as r²SCAN+rVV10.", "zero_point_term_to_add_eV": {"r²SCAN+rVV10": 0.04}}, {"quantity": "desorption energy of what leaves", "definition": "The energy of the products apart less that of the path's end. It includes the surface's relaxation afterwards, and no barrier to it was searched for.", "eV": {"r²SCAN+rVV10": 1.99, "CCSD(T) on a cluster": 1.89, "HSE06-D3(BJ)": 1.91, "rev-vdW-DF2": 1.83, "RPBE": 1.29, "ωB97M-V on a cluster": 1.88}, "agreement": "The slab's 3 methods with dispersion agree on the sign, and span 0.16 eV, or 8% of r²SCAN+rVV10's value. RPBE, without dispersion, has the same sign as r²SCAN+rVV10.", "zero_point_term_to_add_eV": {"r²SCAN+rVV10": -0.08}}], "rate_constants": {"about": "log₁₀ of rates in s⁻¹ over one saddle at one site, by harmonic transition-state theory. Each takes its method's energies, and r²SCAN+rVV10's quantum vibrations of the atoms that the zero-point terms cover, with those under 50 cm⁻¹ raised to that. The spread is that of the methods with dispersion. It isn't the whole error, since tunnelling, other paths, anharmonic motion and the other atoms' entropy are left out. None is given where a barrier is too low for the theory, or from a molecule that the method binds by under 3kT. They haven't been checked against measurements, and aren't rates of growth or etching.", "tables": [{"of": "Backwards from the path's end over the saddle. The molecule can desorb instead, so this doesn't rank gases by how readily they react.", "rates": [{"celsius": 100, "log10_per_second": {"r²SCAN+rVV10": 11.5, "CCSD(T) on a cluster": 9.7, "HSE06-D3(BJ)": 11.1, "rev-vdW-DF2": null, "RPBE": 11.4, "ωB97M-V on a cluster": 9.8}}, {"celsius": 200, "log10_per_second": {"r²SCAN+rVV10": 11.8, "CCSD(T) on a cluster": 10.4, "HSE06-D3(BJ)": 11.5, "rev-vdW-DF2": null, "RPBE": 11.7, "ωB97M-V on a cluster": 10.5}}, {"celsius": 300, "log10_per_second": {"r²SCAN+rVV10": 12.0, "CCSD(T) on a cluster": 10.8, "HSE06-D3(BJ)": 11.7, "rev-vdW-DF2": null, "RPBE": 11.9, "ωB97M-V on a cluster": 10.9}}, {"celsius": 400, "log10_per_second": {"r²SCAN+rVV10": 12.1, "CCSD(T) on a cluster": 11.2, "HSE06-D3(BJ)": 11.9, "rev-vdW-DF2": null, "RPBE": 12.1, "ωB97M-V on a cluster": 11.2}}]}]}, "notes": ["HSE06-D3(BJ)'s exact exchange is on VASP's coarser grid (PRECFOCK = Fast). "], "states": {"about": "All of these are r²SCAN+rVV10's, unless a key names another method. An atom's number is its place in the cell, and a bonded neighbour is any atom within about 1.3 times the sum of the covalent radii, which at a saddle can be a mere contact. Energies count from the surface before the step, with any arriving gas far away. An imaginary wavenumber is from DFT's curvature along a direction that the optimiser's model gave, so its size is roughly a lower limit. Stiff vibrations are the harmonic ones above 1300 cm⁻¹, of the atoms around the reacting bonds alone. A slab's gap and edges are those of the whole thin slab at its k-points, surface states and underside included, so they aren't the material's own. Where a molecule has no bound empty level, its LUMO is a state of its box. The dipole is the whole cell's, and is positive where its positive end is on top. Bader's charges are from VASP's smooth valence density, in basins that critic2 found, and in tests lay up to 0.23 e from those of our DFT code (about 6% of Si's, and 10% of H's). ", "in_order": [{"state": "the surface before the step", "is": "a minimum", "energy_eV": 0.0, "lengths_Å": {"H99–O105": 1.56, "O98–H99": 1.02, "H97–O98": 1.57, "Al101–O105": 1.77, "O96–H97": 1.02}, "bonded_neighbours_Å": {"O96": "H97 1.02, Si72 1.67, Al101 1.90", "H97": "O96 1.02", "O98": "H99 1.02, Si74 1.62", "H99": "O98 1.02", "Al101": "O116 1.69, O100 1.73, O105 1.77, O96 1.90", "O105": "C103 1.46, Al101 1.77"}, "bader_charges_e": {"O96": -1.56, "H97": 0.71, "O98": -1.48, "H99": 0.68, "Al101": 2.48, "O105": -1.34}, "gap_eV": {"r²SCAN+rVV10": 4.8, "HSE06-D3(BJ)": 5.81}, "band_edges_from_the_vacuum_eV": {"r²SCAN+rVV10": {"highest_filled": -6.46, "lowest_empty": -1.66}, "HSE06-D3(BJ)": {"highest_filled": -7.28, "lowest_empty": -1.47}}, "dipole_e_Å": -0.32}, {"state": "the path's start", "is": "a minimum", "energy_eV": 0.0, "lengths_Å": {"H99–O105": 1.56, "O98–H99": 1.02, "H97–O98": 1.57, "Al101–O105": 1.77, "O96–H97": 1.02}}, {"state": "the saddle", "is": "a saddle", "energy_eV": 0.08, "lengths_Å": {"H99–O105": 1.23, "O98–H99": 1.19, "H97–O98": 1.29, "Al101–O105": 1.81, "O96–H97": 1.14}, "angles_deg": {"O98–H99–O105": 164, "Al101–O105–H99": 104}, "imaginary_wavenumber_per_cm": 793, "bonded_neighbours_Å": {"O96": "H97 1.14, Si72 1.65, Al101 1.85", "H97": "O96 1.14", "O98": "H99 1.19, Si74 1.62", "H99": "O98 1.19, O105 1.23", "Al101": "O116 1.69, O100 1.73, O105 1.81, O96 1.85", "O105": "H99 1.23, C103 1.47, Al101 1.81"}, "bader_charges_e": {"O96": -1.57, "H97": 0.68, "O98": -1.46, "H99": 0.65, "Al101": 2.48, "O105": -1.31}, "gap_eV": {"r²SCAN+rVV10": 4.95, "HSE06-D3(BJ)": 5.96}, "dipole_e_Å": -0.16}, {"state": "the path's end", "is": "a minimum", "energy_eV": -0.19, "lengths_Å": {"H99–O105": 1.01, "O98–H99": 1.6, "H97–O98": 1.0, "Al101–O105": 1.86, "O96–H97": 1.63}, "bonded_neighbours_Å": {"O96": "Si72 1.62, Al101 1.77", "H97": "O98 1.00", "O98": "H97 1.00, Si74 1.62", "H99": "O105 1.01", "Al101": "O116 1.70, O100 1.73, O96 1.77, O105 1.86", "O105": "H99 1.01, C103 1.49, Al101 1.86"}, "bader_charges_e": {"O96": -1.61, "H97": 0.71, "O98": -1.5, "H99": 0.69, "Al101": 2.48, "O105": -1.32}, "gap_eV": {"r²SCAN+rVV10": 4.96, "HSE06-D3(BJ)": 5.97}, "dipole_e_Å": -0.01}, {"state": "the surface after the step", "is": "a minimum", "lengths_Å": {"H97–O98": 0.99, "O96–H97": 1.78}, "stiff_vibrations_per_cm": [3394], "bonded_neighbours_Å": {"O96": "Si72 1.62, Al101 1.74", "H97": "O98 0.99", "O98": "H97 0.99, Si74 1.65, Al101 2.16", "Al101": "O116 1.71, O100 1.74, O96 1.74, O98 2.16"}, "bader_charges_e": {"O96": -1.61, "H97": 0.68, "O98": -1.51, "Al101": 2.48}, "gap_eV": {"r²SCAN+rVV10": 5.28, "HSE06-D3(BJ)": 6.35}, "band_edges_from_the_vacuum_eV": {"r²SCAN+rVV10": {"highest_filled": -7.07, "lowest_empty": -1.79}, "HSE06-D3(BJ)": {"highest_filled": -7.91, "lowest_empty": -1.57}}, "dipole_e_Å": -0.28, "other_bonds_since_the_reactants": "O98–Al101 formed"}, {"state": "the leaving gas", "is": "a molecule of C₃H₈O", "lengths_Å": {"H99–O105": 0.96}, "bonded_neighbours_Å": {"H99": "O105 0.96", "O105": "H99 0.96, C103 1.43"}, "bader_charges_e": {"H99": 0.61, "O105": -1.18}, "homo_lumo_gap_eV": {"r²SCAN+rVV10": 6.25, "HSE06-D3(BJ)": 6.88}}]}, "structures": {"about": "Positions in Å of the reacting groups and the atoms that hold them, with the vacuum along +z. The slab is periodic in its plane, so two bonded atoms may be printed a cell apart. The minima and saddles are r²SCAN+rVV10's.", "the path's start": "Si72 8.28 6.50 14.71; Si74 7.39 1.85 14.80; O96 8.46 5.15 15.66; H97 7.82 4.36 15.68; O98 7.45 2.87 16.05; H99 8.31 2.81 16.61; O100 11.21 5.33 15.87; Al101 9.89 4.87 16.89; C102 11.27 2.60 18.97; C103 9.81 2.66 18.57; C104 9.12 1.31 18.67; O105 9.71 3.14 17.20; H106 11.74 3.58 18.87; H107 11.37 2.29 20.02; H108 11.82 1.88 18.36; H109 9.29 3.38 19.21; H110 9.18 0.94 19.70; H111 8.07 1.38 18.39; H112 9.61 0.57 18.02; O116 9.59 5.72 18.31", "the saddle": "Si72 8.26 6.47 14.72; Si74 7.42 1.88 14.80; O96 8.42 5.13 15.68; H97 7.82 4.16 15.71; O98 7.55 2.94 16.01; H99 8.54 2.89 16.65; O100 11.19 5.35 15.90; Al101 9.82 4.93 16.88; C102 11.14 2.63 18.98; C103 9.69 2.64 18.55; C104 9.05 1.27 18.58; O105 9.62 3.16 17.18; H106 11.58 3.63 18.91; H107 11.21 2.31 20.03; H108 11.73 1.93 18.38; H109 9.13 3.34 19.18; H110 9.07 0.87 19.59; H111 8.00 1.31 18.26; H112 9.59 0.57 17.93; O116 9.58 5.69 18.36", "the path's end": "Si72 8.26 6.47 14.74; Si74 7.40 1.86 14.81; O96 8.41 5.18 15.70; H97 7.52 3.82 15.86; O98 7.40 2.85 16.09; H99 8.80 2.86 16.86; O100 11.18 5.39 15.91; Al101 9.76 5.02 16.84; C102 11.40 2.77 18.85; C103 9.91 2.70 18.60; C104 9.33 1.31 18.69; O105 9.69 3.20 17.21; H106 11.78 3.77 18.68; H107 11.59 2.51 19.90; H108 11.94 2.05 18.23; H109 9.39 3.40 19.24; H110 9.44 0.94 19.71; H111 8.26 1.31 18.45; H112 9.84 0.62 18.01; O116 9.61 5.67 18.40"}, "run_times": ["search for the lowest product with the learned potential PET-MAD and D3(BJ), 2 runs (123 to 135 atoms): 614 to 881 s each on 16 vCPUs (AMD EPYC).", "first guesses at the step's saddles with the learned potential PET-MAD and D3(BJ), 2 runs (123 to 135 atoms): 595 to 840 s each on 16 vCPUs (AMD EPYC, Intel Xeon).", "relaxations with a learned potential, and not DFT, 2 runs (111 to 123 atoms): 9 to 73 s each on one shared H100.", "checks of the proposed structures with the learned potential PET-MAD and D3(BJ), 3 runs (123 to 135 atoms): 65 to 174 s each on 8 vCPUs (AMD EPYC, Intel Xeon).", "search for the step's paths with the learned potential PET-MAD and D3(BJ) (123 atoms): 2,956 s on 16 vCPUs (Intel Xeon).", "searches for saddles and their ends with a learned potential, and not DFT, 3 runs (123 atoms): 16 to 86 s each on one shared H100.", "single points of a molecule or a capped cluster in HSE06-D3(BJ), ωB97M-V, r²SCAN+rVV10, in a triple-zeta basis, in PySCF, 3 runs (28 atoms): 150 to 196 s each on 16 vCPUs (AMD EPYC).", "CCSD(T) of a molecule or a capped cluster in a triple-zeta basis, with MP2 in a quadruple-zeta one, in PySCF, in which at least one calculation stopped for want of memory, 3 runs (28 atoms): 74 to 80 s each on 16 vCPUs (AMD EPYC).", "CCSD(T) of a molecule or a capped cluster in a triple-zeta basis, with MP2 in a quadruple-zeta one, in PySCF, 3 runs (28 atoms): 1,622 to 1,742 s each on 32 vCPUs (AMD EPYC).", "single points of a molecule or a capped cluster in HSE06-D3(BJ), ωB97M-V, r²SCAN+rVV10, in a triple-zeta basis, in PySCF, 2 runs (12 to 16 atoms): 44 to 83 s each on 8 vCPUs (AMD EPYC).", "CCSD(T) of a molecule or a capped cluster in a triple-zeta basis, with MP2 in a quadruple-zeta one, in PySCF (16 atoms): 186 s on 16 vCPUs (AMD EPYC).", "CCSD(T) of a molecule or a capped cluster in a triple-zeta basis, with MP2 in a quadruple-zeta one, in PySCF (12 atoms): 32 s on 8 vCPUs (AMD EPYC)."]}